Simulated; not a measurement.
{"formula": "SrFePdAs2", "space_group": "I-4m2", "property": "magnetic moments under pressure", "method": {"name": "r²SCAN, from cells of slightly less and more volume with the shape and atoms relaxed, at 0 K", "program": "dft", "known_error": "In our tests of r²SCAN on three strongly magnetic metals, the net moment's fall with pressure was within 12% of the measured one in two of them, but three times too small in YFe₂, and in 29 crystals whose d ln m/d ln V was 1 or more, another meta-GGA found no magnetic order in half, and typically differed by a factor of two in the rest."}, "notes": ["The remaining notes are on the crystal's structure and ground state.", "r²SCAN puts the magnetic metals Cr, Fe and Co too low in energy beside many of their compounds, so one that has been made can seem unstable, most of all where that element is among its competing phases.", "r²SCAN can give a metal moments that are too large, or that the real one lacks, and can choose the wrong order."], "values": {"log_moment_slope_with_log_volume": 0.4, "hydrostatic_bulk_modulus_GPa": 59.1}, "structure": {"cell": {"a": 4.176, "c": 11.619}, "sites": [["Sr", "2a", 0, 0, 0], ["Fe", "2c", 0, 0.5, 0.25], ["Pd", "2d", 0, 0.5, 0.75], ["As", "4e", 0, 0, 0.3635]], "relaxed_in": "r²SCAN", "starting_structure": "a calculated one from the Open Quantum Materials Database"}, "ground_state": {"method": "r²SCAN", "program": "dft", "energy_above_hull_meV_per_atom": 40, "magnetic_order": "antiferromagnetic"}, "notes_on_the_results": {"notes": ["With 2% less and more volume (steps of 0.02 in ln V), and the shape and atoms relaxed, in the same magnetic order, the pressure changes by +1.21 and −1.15 GPa, which is a bulk modulus of 59.1 GPa. Each 1% of volume changes a by 0.14% and c by 0.73%.", "The integral of the spin density's size, which is 0.69 μB per atom, changes by −0.82% when squeezed and by +0.80% when stretched, so d ln m/d ln V is 0.40."]}, "run_times": {"this_property": ["r²SCAN relaxation in a fixed cell, 6 runs (10 atoms, 560 k-points, spin-polarised): from 29 s (2 steps) to 93 s (3 steps) on 16 vCPUs, summing to 5.3 min."]}}